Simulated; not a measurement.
{"formula": "VO", "space_group": "Fm-3m", "property": "sound speeds, the Debye temperature, and rough estimates of the thermal conductivity", "method": {"name": "Christoffel's equation for sound, starting from the crystal as relaxed in AM05", "program": "VASP 6.6.1", "in_general": "The elastic constants, from strained cells in the ground state's own method, give the speeds and the Debye temperature. Cahill's model gives the conductivity of a glass, and Slack's formula a rough one for the crystal, with no scattering calculated and the anharmonicity guessed from Poisson's ratio. In our test on 51 measured crystals, with r²SCAN's elastic constants, Slack's was typically off by a factor of 2.6, either way. The ground state's own program gives the stresses. Our own scripts fit the elastic constants to them, and apply the published formulas.", "caveats": ["The ground state's runs didn't search the filling of the open d or f shell, so a state of lower energy, perhaps with a gap, may have been missed.", "Real VO has many of both its V and its O sites empty. This is the ideal structure, with none empty."]}, "values": {"longitudinal_sound_speed_of_a_polycrystal_in_km/s": null, "shear_sound_speed_of_a_polycrystal_in_km/s": null, "Debye_mean_of_the_sound_speeds_in_km/s": null, "highest_sound_speed_in_any_direction_in_km/s": null, "lowest_sound_speed_in_any_direction_in_km/s": null, "acoustic_impedance_of_a_polycrystal_in_MRayl": null, "Debye_temperature_from_the_elastic_constants_in_K": null, "least_lattice_thermal_conductivity_at_300_K_by_Cahill's_model_in_W/(m_K)": null, "lattice_thermal_conductivity_at_300_K_by_Slack's_formula_in_W/(m_K)": null}, "structure": {"cell": {"a": 4.177}, "sites": [["V", "4a", 0, 0, 0], ["O", "4b", 0.5, 0.5, 0.5]], "relaxed_in": "AM05", "starting_structure": "a calculated one from the Materials Project"}, "notes_on_the_results": {"notes": ["Sound, from the elastic constants by VASP's AM05: not settled. A strained cell lies 0.7 meV per atom lower than it would if its stress were linear in the strain, so the stresses give no reliable elastic constants. That can happen where a strain lets an open shell's orbitals or spins settle into another state, or where the crystal is near an instability."]}, "run_times": {"this_calculation": ["The learned potential PET-OMat, finite-difference Hessian to precondition DFT's relaxation, 5 runs (4 atoms): 1 s each on 4 vCPUs (AMD EPYC), summing to 5 s.", "VASP, AM05 relaxation in a fixed cell for the elastic constants, 5 runs (4 atoms, 11,250 k-points, spin-polarised, 1 step): 5.1 to 50 min each on 16 vCPUs, summing to 1.9 h.", "Together these used 30 vCPU-hours."]}}